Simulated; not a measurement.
{"material": "amorphous SiO₂/largely crystalline HfO₂ with an oxide layer of 75% Tc and 25% Na", "family": "dipole layers between amorphous silica and largely crystalline hafnia", "design": {"dopant": "Na", "codopant": "Tc", "share": 75}, "added_cations_1e14_per_cm2": {"Na": 1.81, "Tc": 5.44}, "method": "Learned potentials made this structure. NEP89 quenched the two films, and PET-MAD relaxed them, and then, with every mass set to 25 u, melted the middle of the stack at 5000 K, held it at 3200 K for 4.5 ps, cooled it to 1400 K in 9 ps and then to 100 K, and relaxed it. r²SCAN at 500 eV (PAW, Γ point, dipole correction) then relaxed it for up to 12 steps, towards 0.12 eV/Å. Atoms tagged 0 stayed where the potentials put them, and those tagged 2 moved as one body. The undoped stacks' and crystalline oxides' values were calculated beforehand in the DFT code, with the same PAW files. A threshold shift is the vacuum step of a blank, which is the same stack with a layer of HfO₂, less this stack's. In trials with Tc alone, no chain of bonds joined the silica to the hafnia in 8 of 11 cells. The shift of such a cell is that of two separate faces with the oxide between them, and not of a bonded gate stack.", "check_against_measurements": "This method missed its check: for six elements, differences between mean shifts were 0.32 V off, where 0.25 was allowed and predicting no change gives 0.44. That supports a large change's direction, and not its size. The other quantities are unchecked. No measured shift was compared for Na. No measured shift was compared for Tc.", "limits": "There is no silicon channel, gate metal or fixed charge, and the layer was put at the interface by hand. The potentials have no explicit long-range electrostatics. PET-MAD's energies favour large dipoles more than r²SCAN's do, so it probably exaggerates differences between layers. The slab's free faces can set its gap. The melt's height is fixed by an assumed volume for each oxide, which the added thickness mostly repeats.", "note": "This is one small glass. Its step scatters from glass to glass by 0.6 to 1.2 V, depending on the layer, so only the mean of many is a prediction. A state's shares are as the DFT code divides it among the atoms, and another division would give other shares.", "zero_of_the_shifts": "The blank only adds HfO₂ to HfO₂, which should shift nothing, yet its vacuum step lies 0.26 ± 0.05 V from that of the stack with no layer, for an unknown cause. So the zero of these shifts is unsure by about that much, and those from the blank were mostly more negative than the measured ones.", "left_out_of_the_mean_because": "the gap was under 0.2 eV", "r2SCAN": {"vacuum_step_hafnia_less_silica_eV": -0.973, "slab_gap_eV": 0.022, "highest_filled_state_shares": {"O": 0.41, "Si": 0.0, "Hf": 0.04, "Tc": 0.55, "Na": 0.0}, "lowest_empty_state_shares": {"O": 0.42, "Si": 0.0, "Hf": 0.03, "Tc": 0.54, "Na": 0.0}, "threshold_shift_V": 0.519, "largest_force_left_eV_per_angstrom": 0.252, "dopants": {"Na": {"effective_coordination_number": 4.2, "oxygen_bond_angstrom": 2.379, "share_of_its_oxygens_on_Si": 0.0, "share_of_its_oxygens_on_Hf": 0.5}, "Tc": {"effective_coordination_number": 4.1, "oxygen_bond_angstrom": 1.755, "share_of_its_oxygens_on_Si": 0.0, "share_of_its_oxygens_on_Hf": 0.59}}, "Si_O_Si_bridges": 46, "oxygens_on_one_Si": 4, "O_O_bonds": 1}, "structure_from_the_learned_potentials": {"cell_angstrom": [10.5, 10.5, 32.0], "elements": "O O Si Si Si O O O Si O O Si O O Si O Si O Si Si O O O O O Si O Si O O O O Si O Si Si O O Si O O O O Si O O O O O O Si O O Si O O O O O O Si O Si O Si Si O O O Si Si O O O O O O O Hf O O Hf O Hf O Hf Hf O Hf O Hf Hf O O Hf O O O Hf O O O O O O Hf O O Hf O O Hf O O Hf O Hf O Hf O Hf Hf Hf O Hf O Hf O O O Hf O O O O O O O O O Hf O O Hf O O O Tc O Na O O O O O Tc Tc Na O O O Tc O O Tc O Tc O O O O O O O", "tags": "111000111001100110111010000111100000001000100111101011110011111010111000221111211121221112211211222122211221112111112111122122111212121122111112111111111111111111111111111111", "positions_angstrom": [[4.798, 9.63, 11.325], [9.752, 0.861, 10.64], [0.684, 6.721, 11.193], [5.177, 0.056, 7.147], [10.236, 8.836, 7.532], [8.065, 0.122, 8.846], [3.331, 3.281, 12.536], [1.854, 0.067, 10.744], [7.043, 1.446, 12.629], [1.141, 4.42, 7.926], [4.697, 5.555, 5.966], [1.821, 3.206, 11.918], [6.588, 0.909, 11.134], [2.021, 5.082, 5.561], [1.091, 3.98, 6.36], [1.114, 8.228, 11.42], [4.217, 9.088, 12.765], [6.965, 6.523, 7.109], [9.099, 10.064, 9.937], [4.809, 4.86, 9.731], [1.052, 6.294, 9.677], [5.476, 10.496, 8.71], [8.0, 6.853, 9.483], [4.266, 1.364, 6.748], [8.49, 2.088, 7.117], [3.159, 6.142, 6.092], [2.283, 10.496, 5.776], [5.284, 0.323, 10.316], [0.939, 4.58, 12.117], [1.84, 2.668, 10.385], [5.138, 6.274, 10.436], [9.384, 10.019, 6.737], [2.674, 8.983, 6.29], [4.204, 9.258, 6.867], [2.622, 1.268, 6.76], [8.585, 3.684, 6.773], [8.774, 4.814, 7.954], [2.877, 6.382, 7.679], [2.473, 1.268, 9.886], [6.706, 0.15, 6.54], [2.934, 7.616, 5.408], [1.292, 8.655, 7.121], [0.113, 10.292, 12.778], [8.154, 0.487, 7.268], [1.854, 2.555, 6.181], [8.412, 9.006, 10.967], [3.206, 4.74, 9.61], [0.687, 1.205, 20.359], [5.282, 3.677, 10.717], [9.471, 7.399, 7.34], [4.925, 3.639, 12.302], [7.084, 4.106, 6.182], [7.042, 7.016, 12.006], [10.029, 1.22, 12.209], [7.025, 0.472, 13.918], [4.448, 7.501, 12.672], [10.009, 3.853, 5.927], [5.543, 4.683, 8.33], [2.678, 9.531, 12.982], [9.603, 6.631, 11.504], [8.256, 7.376, 10.993], [1.641, 5.866, 12.24], [1.415, 9.671, 12.011], [2.164, 1.002, 8.32], [5.501, 6.494, 12.009], [2.068, 5.464, 8.742], [0.738, 2.223, 12.611], [4.048, 1.368, 10.239], [5.961, 2.612, 12.983], [8.352, 6.4, 7.972], [6.032, 5.204, 6.856], [10.206, 9.215, 9.113], [9.41, 3.271, 24.947], [1.904, 10.131, 24.329], [9.835, 1.791, 22.816], [9.307, 10.32, 21.309], [10.353, 3.502, 20.745], [2.502, 4.988, 22.684], [3.347, 8.532, 24.777], [4.989, 9.938, 19.792], [7.756, 4.401, 23.02], [1.219, 2.804, 19.031], [9.989, 8.615, 26.592], [5.89, 3.673, 23.526], [1.935, 1.536, 26.254], [3.116, 1.495, 24.591], [9.05, 1.763, 20.581], [5.094, 5.699, 23.722], [8.805, 8.335, 21.154], [4.164, 3.313, 24.743], [8.722, 1.352, 24.743], [0.517, 0.036, 22.579], [0.055, 8.502, 22.48], [6.846, 4.687, 25.488], [5.954, 10.411, 23.775], [2.22, 6.505, 16.498], [9.801, 6.965, 24.706], [7.248, 7.678, 26.519], [5.972, 6.551, 25.567], [4.835, 9.54, 14.174], [9.915, 10.106, 24.452], [1.54, 3.487, 24.454], [2.016, 8.583, 26.407], [6.902, 1.886, 24.002], [0.885, 4.608, 18.138], [0.661, 6.858, 26.167], [1.758, 6.747, 24.469], [4.749, 9.704, 22.136], [6.124, 7.245, 22.59], [4.858, 6.917, 21.05], [1.928, 4.962, 26.477], [3.518, 8.45, 20.86], [2.023, 1.596, 22.822], [5.071, 7.916, 18.298], [6.574, 9.806, 18.485], [7.354, 8.948, 22.651], [8.755, 5.175, 24.708], [10.396, 9.075, 19.042], [1.132, 3.358, 22.368], [4.58, 1.912, 15.382], [1.068, 6.792, 22.375], [3.058, 5.108, 24.768], [0.547, 3.32, 26.148], [5.159, 4.044, 21.688], [8.418, 8.474, 25.114], [9.931, 1.354, 26.435], [5.915, 0.016, 15.43], [9.962, 6.3, 16.326], [1.971, 1.134, 15.406], [7.414, 10.268, 25.111], [3.671, 5.116, 20.964], [9.951, 5.145, 26.488], [6.801, 1.019, 21.26], [5.432, 8.323, 24.33], [7.486, 6.822, 24.134], [2.945, 8.053, 22.829], [3.977, 6.698, 25.829], [4.343, 10.456, 25.015], [1.464, 0.809, 18.104], [7.797, 8.621, 19.433], [8.824, 4.938, 21.377], [6.947, 5.897, 18.264], [7.572, 6.594, 21.394], [0.723, 10.204, 26.041], [10.01, 6.624, 20.893], [2.898, 2.724, 17.585], [7.663, 3.519, 17.147], [0.921, 5.432, 16.547], [9.011, 1.334, 16.05], [5.993, 3.457, 19.347], [6.817, 9.169, 16.615], [5.068, 5.973, 16.298], [8.616, 1.883, 12.643], [4.008, 10.466, 16.971], [4.761, 1.533, 22.864], [5.314, 6.249, 17.928], [3.266, 1.438, 16.408], [8.558, 7.561, 17.467], [1.93, 9.81, 21.126], [4.326, 5.13, 18.921], [2.631, 9.044, 18.954], [5.1, 0.83, 21.118], [9.706, 2.37, 18.515], [2.304, 6.772, 20.723], [8.247, 1.953, 17.401], [2.34, 3.597, 20.534], [1.234, 10.042, 19.351], [1.094, 4.272, 15.34], [6.508, 1.154, 17.232], [10.314, 5.025, 22.91], [7.878, 3.406, 20.472], [5.286, 5.119, 12.85], [8.011, 0.791, 18.994], [4.271, 1.903, 20.106]]}, "structure_after_r2SCAN": {"cell_angstrom": [10.5, 10.5, 32.0], "elements": "O O Si Si Si O O O Si O O Si O O Si O Si O Si Si O O O O O Si O Si O O O O Si O Si Si O O Si O O O O Si O O O O O O Si O O Si O O O O O O Si O Si O Si Si O O O Si Si O O O O O O O Hf O O Hf O Hf O Hf Hf O Hf O Hf Hf O O Hf O O O Hf O O O O O O Hf O O Hf O O Hf O O Hf O Hf O Hf O Hf Hf Hf O Hf O Hf O O O Hf O O O O O O O O O Hf O O Hf O O O Tc O Na O O O O O Tc Tc Na O O O Tc O O Tc O Tc O O O O O O O", "tags": "111000111001100110111010000111100000001000100111101011110011111010111000221111211121221112211211222122211221112111112111122122111212121122111112111111111111111111111111111111", "positions_angstrom": [[4.853, 9.625, 11.314], [9.769, 0.854, 10.637], [0.698, 6.729, 11.192], [5.177, 0.056, 7.147], [10.236, 8.836, 7.532], [8.065, 0.122, 8.846], [3.364, 3.258, 12.537], [1.85, 0.051, 10.725], [7.075, 1.448, 12.578], [1.141, 4.42, 7.926], [4.697, 5.555, 5.966], [1.851, 3.191, 11.932], [6.61, 0.939, 11.082], [2.021, 5.082, 5.561], [1.091, 3.98, 6.36], [1.177, 8.212, 11.466], [4.252, 9.063, 12.732], [6.965, 6.523, 7.109], [9.102, 10.066, 9.934], [4.805, 4.849, 9.724], [1.056, 6.306, 9.674], [5.476, 10.496, 8.71], [8.008, 6.853, 9.484], [4.266, 1.364, 6.748], [8.49, 2.088, 7.117], [3.159, 6.142, 6.092], [2.283, 10.496, 5.776], [5.298, 0.33, 10.306], [0.968, 4.565, 12.14], [1.85, 2.662, 10.394], [5.161, 6.262, 10.408], [9.384, 10.019, 6.737], [2.674, 8.983, 6.29], [4.204, 9.258, 6.867], [2.622, 1.268, 6.76], [8.585, 3.684, 6.773], [8.774, 4.814, 7.954], [2.877, 6.382, 7.679], [2.476, 1.262, 9.887], [6.706, 0.15, 6.54], [2.934, 7.616, 5.408], [1.292, 8.655, 7.121], [0.14, 10.283, 12.773], [8.154, 0.487, 7.268], [1.854, 2.555, 6.181], [8.415, 9.013, 10.968], [3.2, 4.738, 9.614], [0.937, 0.888, 20.068], [5.281, 3.665, 10.702], [9.471, 7.399, 7.34], [4.951, 3.628, 12.291], [7.084, 4.106, 6.182], [7.042, 7.026, 11.998], [10.055, 1.214, 12.204], [7.058, 0.41, 13.805], [4.404, 7.471, 12.593], [10.009, 3.853, 5.927], [5.543, 4.683, 8.33], [2.738, 9.581, 12.97], [9.616, 6.653, 11.506], [8.262, 7.385, 10.989], [1.644, 5.851, 12.234], [1.454, 9.675, 12.016], [2.164, 1.002, 8.32], [5.505, 6.485, 11.979], [2.068, 5.464, 8.742], [0.764, 2.209, 12.623], [4.046, 1.355, 10.25], [6.008, 2.614, 12.954], [8.352, 6.4, 7.972], [6.032, 5.204, 6.856], [10.206, 9.215, 9.113], [9.719, 2.907, 24.678], [2.213, 9.768, 24.059], [10.069, 1.385, 22.54], [9.66, 9.895, 21.016], [10.634, 3.137, 20.506], [2.824, 4.648, 22.416], [3.656, 8.168, 24.507], [5.456, 9.465, 19.618], [8.062, 4.018, 22.742], [1.49, 2.551, 18.834], [10.298, 8.252, 26.322], [6.183, 3.265, 23.248], [2.244, 1.173, 25.984], [3.425, 1.132, 24.321], [9.302, 1.371, 20.418], [5.403, 5.329, 23.454], [9.116, 7.932, 20.908], [4.473, 2.95, 24.473], [9.031, 0.989, 24.473], [0.809, -0.358, 22.32], [0.34, 8.108, 22.266], [7.155, 4.324, 25.218], [6.28, 10.096, 23.479], [2.939, 6.299, 17.044], [10.11, 6.602, 24.436], [7.557, 7.315, 26.249], [6.281, 6.188, 25.297], [4.929, 9.421, 14.135], [10.224, 9.743, 24.182], [1.849, 3.124, 24.184], [2.325, 8.22, 26.137], [7.204, 1.554, 23.855], [1.064, 4.351, 17.914], [0.97, 6.494, 25.897], [2.067, 6.384, 24.199], [4.894, 9.431, 21.93], [6.423, 6.864, 22.339], [5.147, 6.61, 20.8], [2.236, 4.599, 26.207], [3.808, 8.128, 20.587], [2.287, 1.238, 22.552], [5.43, 7.554, 17.964], [6.992, 9.449, 18.328], [7.616, 8.584, 22.355], [9.064, 4.812, 24.438], [10.81, 8.916, 18.445], [1.453, 3.031, 22.112], [4.862, 1.834, 15.298], [1.384, 6.43, 22.101], [3.368, 4.744, 24.498], [0.856, 2.956, 25.878], [5.461, 3.694, 21.4], [8.726, 8.111, 24.844], [10.24, 0.991, 26.166], [6.073, -0.158, 15.369], [10.801, 6.45, 16.172], [2.216, 1.13, 15.264], [7.724, 9.905, 24.842], [4.01, 4.806, 20.688], [10.26, 4.782, 26.218], [7.095, 0.635, 21.16], [5.741, 7.96, 24.06], [7.8, 6.464, 23.866], [3.215, 7.686, 22.556], [4.286, 6.335, 25.559], [4.652, 10.092, 24.745], [1.962, 0.684, 17.882], [8.252, 8.205, 19.114], [9.1, 4.572, 21.097], [7.371, 5.67, 17.884], [7.86, 6.219, 21.126], [1.032, 9.841, 25.772], [10.323, 6.252, 20.619], [3.208, 2.687, 17.418], [7.906, 3.218, 16.905], [1.585, 5.403, 16.567], [9.146, 1.017, 15.819], [6.225, 2.992, 19.146], [7.101, 8.972, 16.398], [5.434, 5.566, 15.994], [8.647, 1.894, 12.624], [4.271, 10.354, 16.784], [5.1, 1.268, 22.66], [5.714, 5.902, 17.607], [3.519, 1.361, 16.281], [8.929, 7.383, 16.958], [2.145, 9.423, 20.827], [4.818, 4.776, 18.691], [3.025, 8.78, 18.693], [5.319, 0.472, 20.864], [9.994, 2.106, 18.189], [2.61, 6.426, 20.43], [8.517, 1.678, 17.22], [2.638, 3.296, 20.295], [1.608, 9.801, 19.024], [1.975, 4.459, 15.231], [6.757, 0.924, 17.209], [10.616, 4.665, 22.642], [8.171, 3.038, 20.16], [5.307, 5.114, 12.825], [8.427, 0.415, 18.771], [4.444, 1.449, 19.812]]}, "run_times": ["melt and quench of 2 cells with the learned potential PET-MAD, 64 runs (174 atoms): 2,402 to 5,936 s each on 4 vCPUs (AMD EPYC, Intel Xeon).", "r²SCAN relaxation, 128 runs (174 atoms): 200 to 1,229 s each on 16 vCPUs (AMD EPYC, Intel Xeon).", "HSE06 single point, 3 runs (174 atoms): 1,116 to 1,695 s each on 16 vCPUs (Intel Xeon)."]}